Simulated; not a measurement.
{"formula": "Ba3Mn2TiO9", "space_group": "P6_3/mmc", "property": "band gap and magnetic moments under pressure", "method": {"name": "r²SCAN+U (U = 1.7 eV on Mn and 1.4 eV on Ti), from cells of slightly less and more volume with the shape and atoms relaxed, at 0 K", "program": "dft", "known_error": "In our tests of r²SCAN on nine mostly stiff crystals without moments, the gap's dE/d ln V was on average 1.0 eV from the measured one and its dE/dP 7 meV per GPa, though a soft crystal's error per GPa can be many times that, and those tests say nothing of a magnet's slopes."}, "notes": ["The remaining notes are on the crystal's structure and ground state.", "In our tests on oxides, the gap in r²SCAN with a U missed measured ones by 0.5 eV on average, and was about as often too wide as too narrow.", "r²SCAN+U can choose the wrong magnetic order, or give one to a crystal that really has none."], "values": {"gap_slope_with_pressure_meV_per_GPa": 27.7, "gap_slope_with_log_volume_eV": -4.14, "least_direct_gap_slope_with_log_volume_eV": -4.14, "log_moment_slope_with_log_volume": 0.45, "hydrostatic_bulk_modulus_GPa": 150}, "structure": {"cell": {"a": 5.649, "c": 13.778}, "sites": [["Ba", "2b", 0, 0, 0.25], ["Ba", "4f", "1/3", "2/3", 0.0914], ["Mn", "4f", "1/3", "2/3", 0.657], ["Ti", "2a", 0, 0, 0], ["O", "6h", 0.5214, 0.0428, 0.25], ["O", "12k", 0.1676, 0.3352, 0.5815]], "relaxed_in": "r²SCAN+U (U = 1.7 eV on Mn and 1.4 eV on Ti)", "starting_structure": "a guess, made by putting other elements into another crystal's structure, and relaxing or resizing it with learned potentials"}, "ground_state": {"method": "r²SCAN+U", "program": "dft", "energy_above_hull_meV_per_atom": 4, "band_gap_eV": 2.46, "magnetic_order": "antiferromagnetic"}, "notes_on_the_results": {"notes": ["With 2% less and more volume (steps of 0.02 in ln V), and the shape and atoms relaxed, in the same magnetic order, the pressure changes by +3.14 and −2.85 GPa, which is a bulk modulus of 150 GPa. Each 1% of volume changes a by 0.35% and c by 0.31%.", "The r²SCAN+U gap changes by +83 meV when squeezed and by −83 meV when stretched, so dE/d ln V is −4.14 eV and dE/dP is 27.7 meV per GPa.", "The gap stays direct, so the least direct gap has nearly the same slope.", "The integral of the spin density's size, which is 0.45 μB per atom, changes by −0.87% when squeezed and by +0.91% when stretched, so d ln m/d ln V is 0.45."]}, "run_times": {"this_property": ["r²SCAN+U relaxation in a fixed cell, 5 runs (30 atoms, 147 k-points, spin-polarised): from 34 s (2 steps) to 64 s (5 steps) on 16 vCPUs (AMD EPYC), summing to 4.1 min.", "r²SCAN+U single point with band energies, 3 runs (30 atoms, 147 k-points, bands at 34 k-points, spin-polarised): 41 to 58 s each on 16 vCPUs (AMD EPYC), summing to 2.4 min.", "Together these used 1.7 vCPU-hours."]}}